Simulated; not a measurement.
{"formula": "LiCuScF6", "space_group": "P4_2nm", "property": "electric field gradients and quadrupole couplings", "method": {"name": "r²SCAN+U (U = 3 eV on Cu)", "program": "dft", "known_error": "In our tests on 74 crystals, none a known magnet or with a U, 83 quadrupole couplings lay typically 10% from the measured ones, but small ones can be far off, and in four salts with nearly degenerate d orbitals Fe's Mössbauer splittings were mostly 1.6 to 3 times too large."}, "notes": ["The gradients are for atoms at rest. Vzz is the tensor's principal value of largest size. A coupling is the size of eQVzz/h, for the isotope's tabulated quadrupole moment Q (Stone, IAEA, INDC(NDS)-0833, 2021). A site's number counts its element's sites in the structure's order.", "The gradients are those of the magnetic state, whose order, uneven filling of the orbitals or slight distortion can give a site a gradient or an asymmetry that the structure's symmetry forbids. Where it makes a site's atoms differ, the largest is given. An NQR line leaves out the hyperfine field of that order, which would split it.", "The remaining notes are on the crystal's structure and ground state.", "In our tests on five chlorides and bromides, the gap in r²SCAN with a U was up to 1.5 eV too narrow. We have tested no fluoride, whose gap may be several eV too narrow.", "r²SCAN+U can choose the wrong magnetic order, or give one to a crystal that really has none."], "caution": "Some of these results are doubtful; see the notes after them.", "structure": {"cell": {"a": 4.659, "c": 9.481}, "sites": [["Li", "2a", 0, 0, 0], ["Cu", "2a", 0, 0, 0.3266], ["Sc", "2a", 0, 0, 0.659], ["F", "4c", 0.2, 0.2, 0.4985], ["F", "4c", 0.198, 0.198, 0.1591], ["F", "4c", 0.2085, 0.2085, 0.8224]], "relaxed_in": "r²SCAN+U (U = 3 eV on Cu)", "starting_structure": "a calculated one from the Alexandria database"}, "values": {"sites": {"Li": {"Vzz_1e21_V_per_m2": -0.094, "asymmetry": 0.15, "isotope": "7Li", "quadrupole_coupling_size_MHz": 0.091, "highest_NQR_line_MHz": 0.046}, "Cu": {"Vzz_1e21_V_per_m2": 30.7, "asymmetry": 0.19, "Vzz_axis": "at right angles to c (towards a neighbouring F)", "isotope": "63Cu", "quadrupole_coupling_size_MHz": 163, "highest_NQR_line_MHz": 82.2}, "Sc": {"Vzz_1e21_V_per_m2": 2.69, "asymmetry": 0.76, "isotope": "45Sc", "quadrupole_coupling_size_MHz": 14.3, "highest_NQR_line_MHz": 2.88}, "F1": {"Vzz_1e21_V_per_m2": -5.1, "asymmetry": 0.42}, "F2": {"Vzz_1e21_V_per_m2": 4.57, "asymmetry": 0.91}, "F3": {"Vzz_1e21_V_per_m2": 9.01, "asymmetry": 0.47}}}, "ground_state": {"method": "r²SCAN+U", "program": "dft", "energy_above_hull_meV_per_atom": 22, "magnetic_order": "antiferromagnetic"}, "notes_on_the_results": {"notes": ["By Löwdin's projections, Cu's d orbitals hold 9.12 electrons, and dxy + dx²−y² − (dxz + dyz)/2 − dz² is +0.82, with z along the axis of Vzz. These counts move charge from anions to cations, so they compare only between sites with like neighbours, and to about 0.03 electron. A positive imbalance makes Vzz more positive, but uneven p orbitals, which aren't counted, often outweigh it.", "Where the asymmetry is near 1, Vzz's sign and axis say little.", "The remaining notes are on the crystal's structure and ground state.", "The electrons with a U may settle in several states, and this is the lowest that a search found in this cell."]}, "run_times": {"this_property": ["r²SCAN+U single point with electric field gradients (36 atoms, 96 k-points, spin-polarised): 77 s on 16 vCPUs (Intel Xeon).", "r²SCAN+U single point (36 atoms, 96 k-points, spin-polarised): 1.8 min on 16 vCPUs (Intel Xeon).", "Together these used 49 vCPU-minutes."]}}